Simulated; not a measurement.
{"formula": "NiZnGa", "space_group": "P4_2/mmc", "property": "relaxed structure and formation energy", "method": {"name": "r²SCAN", "program": "dft", "known_error": "On alloys and other crystals with few anions or none in our tests, it missed measured formation enthalpies by 0.05 eV per atom and volumes by 1.5% on average. Its competing phases and elements may have used any of our builds. Put on one zero, their energies agreed within 0.13 meV per atom in nine of ten, but about one magnetic run in fifty ended in another state."}, "notes": ["A learned potential took the relaxation's first steps, and DFT finished it. No distortion of lower symmetry was looked for, except any that an order of spins or orbitals brings, so the crystal may be unstable against one.", "The hull is built from a list of measured and predicted phases of these elements, in the same method. Most of those were relaxed by a learned potential and then loosely by DFT, which in a few left the potential's cell as it was.", "In our tests the cohesive energies of 22 transition metals missed by 0.4 eV per atom on average, and a compound carries its elements' errors in proportion.", "The states at the Fermi level are averaged over about 0.1 eV.", "The formation energy is relative to ferromagnetic fcc Ni, hcp Zn and α-Ga.", "Our list of phases has no other structure of this formula, so none was compared."], "values": {"formation_energy_eV_per_atom": -0.287, "energy_above_hull_meV_per_atom": 42, "cohesive_energy_eV_per_atom": 3.28, "band_gap_eV": 0.0, "states_at_fermi_level_per_eV_per_atom": 0.37, "unenhanced_sommerfeld_coefficient_mJ_per_K2_per_mol_of_atoms": 0.88, "density_g_per_cm3": 7.28, "volume_Å3_per_atom": 14.74, "magnetic_order": "none", "dimensions_of_bonding": 3, "is_polar": false, "nearest_neighbours_Å": {"Ni–Ga": 2.44, "Ni–Zn": 2.44}, "neighbours": {"Ni": "4 Zn at 2.44 Å, 4 Ga at 2.44 Å and 2 Ni at 2.58 Å", "Zn": "4 Ni at 2.44 Å and 6 Ga (2 at 2.58 and 4 at 2.93 Å)", "Ga": "4 Ni at 2.44 Å and 6 Zn (2 at 2.58 and 4 at 2.93 Å)"}, "shortest_distances_of_other_pairs_Å": {"Zn–Zn": 3.9, "Ga–Ga": 3.9}, "lowest_mixture_of_other_formulas": [{"formula": "Ni2Ga3", "space_group": "P-3m1", "share_of_atoms": 0.48, "formation_energy_eV_per_atom": -0.426, "structure_is_from": "the Materials Project"}, {"formula": "Ni16Zn53", "space_group": "Cmce", "share_of_atoms": 0.414, "formation_energy_eV_per_atom": -0.201, "structure_is_from": "the Materials Project"}, {"formula": "Ni3ZnGa3", "space_group": "Ia-3d", "share_of_atoms": 0.105, "formation_energy_eV_per_atom": -0.393, "structure_is_from": "the Materials Project"}], "energy_above_that_mixture_meV_per_atom": 42}, "structure": {"cell": {"a": 4.138, "c": 5.164}, "sites": [["Ni", "2e", 0, 0, 0.25], ["Zn", "2c", 0, 0.5, 0], ["Ga", "2d", 0, 0.5, 0.5]], "relaxed_in": "r²SCAN", "before_relaxation": {"source": "a calculated one from the Alexandria database", "space_group": "P4_2/mmc", "cell": {"a": 4.194, "c": 5.24}, "sites": [["Ni", "2e", 0, 0, 0.25], ["Zn", "2c", 0, 0.5, 0], ["Ga", "2d", 0, 0.5, 0.5]]}}, "notes_on_the_results": {"notes": ["The relaxed crystal is itself among the listed phases, one from Alexandria.", "No lower state came from starting with parallel spins."]}, "run_times": {"relaxation_and_ground_state": ["The learned potential PET-OMat, first guess at the structure, which DFT may not use (6 atoms): 8 s on 4 vCPUs (Intel Xeon).", "r²SCAN single point, 5 runs (6 atoms): from 8 s (96 k-points, spin-polarised) to 10 s (972 k-points) on 4 vCPUs (AMD EPYC), summing to 43 s.", "r²SCAN relaxation (6 atoms, 400 k-points, 5 steps): 12 s on 4 vCPUs (AMD EPYC).", "r²SCAN relaxation (6 atoms, 972 k-points, 4 steps): 8 s on 16 vCPUs (AMD EPYC).", "r²SCAN single point with band energies (6 atoms, 490 k-points, bands at 228 k-points): 13 s on 4 vCPUs (AMD EPYC).", "Together these used 7.2 vCPU-minutes."]}}